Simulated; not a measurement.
{"compound": "Al2(C6H11O)2Cl4", "formula": "C12H22Al2Cl4O2", "g_per_mol": 394.1, "ligands_with_charges_guessed_from_their_bond_lengths": {"C6H11O": "[O-]C1CCCCC1, bound by 1 O to 2 metal atoms", "Cl": "[Cl-], bound by 1 Cl"}, "crystal": "The start is a measured structure (at 120 K, Zdenek Moravec et al., 2009, doi:10.1021/ic802251g; COD 4302986). As it's used here, it's in P-1 and is made of molecules, with 1 C12H22Al2Cl4O2 in a primitive cell.", "method": "Plane-wave PAW DFT in VASP 6.6.1, at 520 eV, without spin–orbit coupling. rev-vdW-DF2 relaxed the crystal, with its cell and in its starting symmetry unless a mode at Γ proved clearly unstable, and the free molecule. r²SCAN-D4, r²SCAN+rVV10 and, in all but the dearest crystals, PBE0-D4 are single points on those structures. The compound is taken to stay this crystal and to evaporate whole: melting, other crystal forms, the loss of a ligand and decomposition weren't calculated, so a value doesn't show that it can be sublimed. Each molecule is in a cube that keeps it over 9 Å from its images, with a dipole correction. The crystal's k-mesh is 3×2×2 for its energies, in a primitive cell of 6.5×8.5×8.8 Å. PBE0's exact exchange is cut off at 7 Å in both phases. No other size of molecule was tried in the vapour. Every method shares rev-vdW-DF2's harmonic vibrations. The crystal has no thermal expansion or disorder, which overstates the entropy of sublimation and the pressure. The gas is ideal, with one conformer and any mirror image. Above its melting point the real pressure is the liquid's, which is lower. The vibrations come from finite differences, of 0.015 Å in the gas and 0.015 Å in the crystal, in a cell of 126 atoms at one k-point, with Phonopy and no dipole–dipole correction. Imaginary modes count as real, and none as under 8 cm⁻¹. By our own approximation, each group that can turn has a weak further spring, so that its entropy tends to a free rotor's and doesn't grow without limit.", "known_errors": ["In a check against measurements, rev-vdW-DF2 met our marks for enthalpies and temperatures, but missed our mark for changes between like compounds. They're mostly halides, carbonyls, cyclopentadienyls and β-diketonates, with no amide or alkoxide. Some vibrations, single points and gases' shapes were redone after its first scores.", "On 69 measured crystals the enthalpy's mean error was 13% in rev-vdW-DF2, 13% in r²SCAN-D4, 19% in r²SCAN+rVV10 and 11% in PBE0-D4, with biases of +8%, +3%, +17% and +3%. Part of that is the measurements', as two of one compound differ by 13% on average, in the 39 that have several. In rev-vdW-DF2 the change between 92 like pairs was off by 14 kJ/mol (81% of its mean size), with the right sign in 40 of the 53 changes of 10 kJ/mol or more.", "On 29, the kelvins at which a measured pressure is reached were off by 8%, 12%, 8% and 12%, in that order of methods, and the pressures by a mean 1.0, 1.6, 1.0 and 1.7 powers of ten. For the 16 metal-organics, hypothetical packings included, log10 of the calculated pressure over the measured one averaged +1.2, +1.9, +0.1 and +2.4, and 9 M(acac)3's entropies of sublimation were 12 to 20% too high, which r²SCAN+rVV10's high enthalpies offset.", "Hypothetical packings were off by 24% in 25 enthalpies and 15% in 6 temperatures, in rev-vdW-DF2. The worst temperature, ZrBr4's, was off by -44%.", "A second DFT program, our DFT code, repeated 44 early crystals' static energies on the same structures. It differed by a mean 1.5% in r²SCAN+rVV10, but was always lower in rev-vdW-DF2: by 4 to 7% for compounds with carbon, and by up to 18% for halides.", "In small crystals, 680 eV (six tested) or finer grids (five) moved the static energies by 0.6% at most. Another 3 Å on the least vacuum and the mesh's least repeat (eleven) moved them by up to 0.3%, or 2% in SbI3. A larger cell for the vibrations moved six crystals' entropies by up to 1.6%, and their lowest optical modes by up to 7%, but in 39 whose first cell had forces of over 0.04 eV/Å it moved the entropy by up to 6%, and in 17 of those a low mode by 10 to 58%. ", "For a random 30 early molecules of over 35 atoms, a longer search of the gas's shapes, from another seed, gained at most 0.6 kJ/mol (0.3% of the static energy). "], "spin": {"net_unpaired_electrons": "0", "about": "No other spin of the crystal's own molecule was calculated. The monomer's spin was chosen separately."}, "sublimation": [{"change": "Al2(C6H11O)2Cl4, crystal → Al2(C6H11O)2Cl4, gas", "static_energy_kJ_per_mol": {"rev-vdW-DF2": 145.6, "r²SCAN-D4": 125.3, "r²SCAN+rVV10": 144.7, "PBE0-D4": 126.4, "range": "20.3 kJ/mol, 15% of their mean size"}, "enthalpy_at_298_K_kJ_per_mol": {"rev-vdW-DF2": 142.0, "r²SCAN-D4": 121.7, "r²SCAN+rVV10": 141.1, "PBE0-D4": 122.8, "range": "20.3 kJ/mol, 15% of their mean size"}, "entropy_at_298_K_and_1_bar_J_per_mol_K": 248, "zero_point_change_kJ_per_mol": -2.1}, {"change": "1/2 Al2(C6H11O)2Cl4, crystal → AlC6Cl2H11O (the monomer), gas", "static_energy_kJ_per_mol": {"rev-vdW-DF2": 222.5, "r²SCAN-D4": 225.3, "r²SCAN+rVV10": 236.9, "PBE0-D4": 223.2, "range": "14.4 kJ/mol, 6% of their mean size"}, "enthalpy_at_298_K_kJ_per_mol": {"rev-vdW-DF2": 217.0, "r²SCAN-D4": 219.8, "r²SCAN+rVV10": 231.4, "PBE0-D4": 217.7, "range": "14.4 kJ/mol, 7% of their mean size"}, "entropy_at_298_K_and_1_bar_J_per_mol_K": 229, "zero_point_change_kJ_per_mol": -4.8}], "vapour_pressure_over_the_crystal": {"°C": [25, 150, 200, 250], "log10_Pa": {"r²SCAN-D4": [-3.4, 2.9, 4.4, 5.7], "r²SCAN+rVV10": [-6.8, 0.5, 2.3], "PBE0-D4": [-3.6, 2.7, 4.3, 5.6]}, "K_at_which_it_is_133_Pa_(1_Torr)": {"rev-vdW-DF2": 471, "r²SCAN-D4": 403, "r²SCAN+rVV10": 468, "PBE0-D4": 406, "range": "68 K, 16% of their mean size"}, "share_of_the_molecules_there": {"Al2(C6H11O)2Cl4": {"rev-vdW-DF2": 1.0, "r²SCAN-D4": 1.0, "r²SCAN+rVV10": 1.0, "PBE0-D4": 1.0}, "AlC6Cl2H11O (the monomer)": {"rev-vdW-DF2": 5.2e-10, "r²SCAN-D4": 2e-14, "r²SCAN+rVV10": 8.8e-12, "PBE0-D4": 6.5e-14}}}, "parts_of_the_first_static_energy_kJ_per_mol": {"parting_the_rigid_molecules_in_rev-vdW-DF2": 150.4, "their_relaxing_in_the_gas_in_rev-vdW-DF2": -4.8, "the_D4_term_of_r²SCAN-D4": 81.3, "the_D4_term_of_PBE0-D4": 139.3}, "in_rev-vdW-DF2": {"mean_bonds_Å": {"measured": {"Al–Cl": 2.092, "Al–O": 1.802}, "relaxed_crystal": {"Al–Cl": 2.116, "Al–O": 1.825}, "gas": {"Al–Cl": 2.11, "Al–O": 1.829}}, "crystal": {"density_g_per_cm3": 1.497, "short_contacts_between_molecules_Å": {"H···H": 2.23, "Cl···H": 2.86, "C···H": 2.99, "Al···C": 4.04}, "lowest_optical_modes_at_Γ_cm-1": "50 53 56 66 66 70 72 78 82 88 98 114", "space_group": "P-1", "hall_symbol": "-P 1", "cell_Å_and_degrees": [6.541, 8.515, 8.784, 99.483, 111.41, 98.748], "fractional_sites": "Cl 0.4797 0.1464 0.3371; Cl 0.0459 0.3570 0.1886; Al 0.3686 0.3648 0.3716; O 0.4164 0.4518 0.5891; C 0.1794 0.1053 0.8278; C 0.4124 0.2213 0.9254; C 0.0128 0.1922 0.7209; C 0.5009 0.2974 0.8083; C 0.1013 0.2670 0.6029; C 0.3312 0.3824 0.7043; H 0.1942 0.9981 0.7458; H 0.1157 0.0581 0.9158; H 0.5353 0.1584 0.9987; H 0.3988 0.3206 0.0177; H 0.9848 0.2909 0.8047; H 0.8471 0.1076 0.6460; H 0.6654 0.3848 0.8812; H 0.5276 0.2007 0.7216; H 0.1177 0.1675 0.5121; H 0.9819 0.3324 0.5295; H 0.3128 0.4881 0.7858"}, "gas": {"Al2(C6H11O)2Cl4": {"search": "The learned potential OrbMol-v2 relaxed 16 shaken starts, with any groups turned, and no other isomer tried. DFT relaxed the shape that it has in the crystal's start, and the potential's lowest. The second ended lower, by 2.9 kJ/mol.", "ligand_atoms_at_bonding_distance": "Al has 2 Cl and 2 O (×2)", "dipole_D": 0.0, "symmetry_within_0.3_Å": {"symmetry_number": 2}, "lowest_modes_cm-1": "21 22 31 34 41 43 64 69 102 109 117 134", "structure_Å": "Cl 1.988 -0.187 -2.328; Cl -0.583 2.298 -1.945; Cl -1.988 0.187 2.328; Cl 0.583 -2.298 1.945; Al 0.390 0.587 -1.188; Al -0.390 -0.587 1.188; O -0.727 -0.739 -0.604; O 0.727 0.739 0.604; C -3.569 -3.138 -2.724; C 3.569 3.138 2.724; C -2.403 -2.525 -3.506; C -3.117 -3.597 -1.335; C 2.403 2.525 3.506; C 3.117 3.597 1.335; C -1.754 -1.377 -2.722; C -2.466 -2.447 -0.555; C 1.754 1.377 2.722; C 2.466 2.447 0.555; C -1.309 -1.861 -1.350; C 1.309 1.861 1.350; H -4.372 -2.385 -2.616; H -4.000 -3.984 -3.283; H 4.372 2.385 2.616; H 4.000 3.984 3.284; H -2.742 -2.156 -4.486; H -1.645 -3.304 -3.707; H -2.391 -4.425 -1.439; H -3.967 -3.997 -0.760; H 2.742 2.156 4.486; H 1.645 3.304 3.707; H 2.391 4.425 1.439; H 3.967 3.997 0.760; H -0.892 -0.972 -3.280; H -2.479 -0.553 -2.585; H -3.207 -1.647 -0.371; H -2.111 -2.804 0.427; H 0.892 0.972 3.280; H 2.479 0.553 2.585; H 3.207 1.647 0.371; H 2.111 2.804 -0.427; H -0.506 -2.615 -1.458; H 0.506 2.615 1.458"}, "AlC6Cl2H11O (the monomer)": {"search": "The learned potential OrbMol-v2 relaxed 32 shaken starts, with its groups turned and its ligands swung about the metal. DFT relaxed the shape that it has in the crystal's start, and the potential's lowest. They ended within 0.3 kJ/mol.", "net_unpaired_electrons": 0, "ligand_atoms_at_bonding_distance": "Al has 2 Cl and 1 O", "dipole_D": 2.66, "symmetry_within_0.3_Å": {"symmetry_number": 1}, "lowest_modes_cm-1": "22 45 45 129 130 194 205 224 321 349 374 420", "structure_Å": "Cl -0.675 0.279 -2.320; Cl -0.359 -3.192 -1.458; Al -0.235 -1.190 -0.893; O 0.214 -0.845 0.687; C 0.521 3.217 2.020; C -0.623 2.349 2.553; C 1.803 2.396 1.853; C -0.855 1.127 1.656; C 1.565 1.174 0.958; C 0.427 0.311 1.502; H 0.230 3.640 1.041; H 0.699 4.071 2.694; H -1.552 2.937 2.634; H -0.377 2.009 3.577; H 2.152 2.058 2.847; H 2.610 3.018 1.433; H -1.651 0.482 2.063; H -1.179 1.462 0.652; H 1.293 1.509 -0.061; H 2.478 0.561 0.872; H 0.722 -0.072 2.499"}}}, "run_times": ["r²SCAN single point on a molecule, to choose its spin, in VASP, 2 runs (21 to 42 atoms): 41 to 74 s each on 16 vCPUs (AMD EPYC, Intel Xeon).", "rev-vdW-DF2 relaxation of a crystal and its cell in VASP (42 atoms): 234 s on 16 vCPUs (AMD EPYC).", "rev-vdW-DF2 force constants of a crystal by finite differences in VASP (126 atoms): 5,770 s on 16 vCPUs (AMD EPYC).", "phonons and free energies from the force constants, in Phonopy (42 atoms): 2 s on 4 vCPUs (AMD EPYC).", "single points on a crystal, up to r²SCAN+rVV10, in VASP (42 atoms): 164 s on 16 vCPUs (AMD EPYC).", "single points on a crystal, up to PBE0, in VASP (42 atoms): 1,038 s on 16 vCPUs (AMD EPYC).", "rev-vdW-DF2 single point on a molecule in its crystal's shape, in VASP (42 atoms): 151 s on 16 vCPUs (AMD EPYC).", "a search of a molecule's shapes, with the learned potential OrbMol-v2, 3 runs (21 to 42 atoms): 48 to 63 s each on 8 vCPUs (AMD EPYC, Intel Xeon).", "rev-vdW-DF2 relaxation of a molecule in VASP, 4 runs (21 to 42 atoms): 224 to 705 s each on 16 vCPUs (AMD EPYC, Intel Xeon).", "rev-vdW-DF2 force constants of a molecule by finite differences in VASP, 4 runs (21 to 42 atoms): 1,282 to 2,729 s each on 16 vCPUs (AMD EPYC, Intel Xeon).", "single points on a molecule, up to r²SCAN+rVV10, in VASP, 2 runs (21 to 42 atoms): 187 to 367 s each on 16 vCPUs (AMD EPYC, Intel Xeon).", "single points on a molecule, up to PBE0, in VASP, 2 runs (21 to 42 atoms): 93 to 164 s each on 16 vCPUs (AMD EPYC, Intel Xeon)."]}